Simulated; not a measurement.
{"formula": "CaCu3Si2", "space_group": "C2/m", "property": "optical response and colour of a metal", "method": {"name": "r²SCAN", "program": "dft", "known_error": "In our tests on 21 metals, its reflectance near 633 nm missed the measured one by 4 percentage points in the median, but by 19 to 28 in copper, TiN and AuAl₂, and in an earlier test by 38 in VN."}, "notes": ["The spectrum is that of independent particles, without local fields or spin–orbit coupling. The free electrons' damping isn't calculated, but taken as 0.1 eV. The transitions between bands are smeared by 0.1 eV, and their lifetimes, which would smooth peaks and dips, are left out.", "A reflectance is a flat surface's at normal incidence, and the colour is that of its mirror reflection in daylight. They and ε are means over polarisations. The film is free-standing and has that mean ε, and the sunlight is AM1.5G. The sphere is far smaller than the wavelength, and a value for a range is a mean over photon energy. The dip is the lowest clear local minimum from 390 to 750 nm, and its place is only rough.", "r²SCAN puts the filled d bands of Cu too high, so any transitions from them begin too low, in a true metal by some tenths of an eV.", "The lowest plasmon is taken as the first energy at which ε₁ rises through zero with an ε₂ under 2, or under 5 if that zero is sharp. The strongest peak of energy loss can lie far higher. Over 8 eV ε₁ often grazes zero, so the plasmon can be many eV wide, and another zero could have counted. Its energy hasn't been tested against measurement."], "values": {"unscreened_plasma_energy_of_free_electrons_eV": 4.77, "least_unscreened_plasma_energy_over_polarisations_eV": 3.7, "polarisation_of_plasmon_and_onset": "in the direction in which the crystal conducts best", "lowest_plasmon_eV": 15.13, "interband_onset_eV": null, "reflectance_percent": {"450 nm": 40, "550 nm": 48, "633 nm": 62, "650 nm": 63}, "permittivity_at_633_nm": {"ε1": -7.1, "ε2": 11}, "dip_in_reflectance": {"wavelength_nm": 400, "reflectance_percent": 39}, "interband_ε2": {"0.5 eV": 74, "0.75 eV": 36, "1 eV": 25, "1.25 eV": 23, "1.5 eV": 18, "2 eV": 9.8, "3 eV": 9.5, "5 eV": 7.4}, "plasmonic_quality_−ε1/ε2_at_633_nm": 0.67, "colour_CIELAB": {"L*": 76, "a*": 7, "b*": 11, "C*": 13}, "sunlight_absorbed_by_an_opaque_piece_percent": 38, "daylight_through_a_10_nm_film_percent": 43, "width_of_hyperbolic_range_eV": 0.0, "absorption_of_a_small_sphere_in_water_um2_per_um3": {"400 to 700 nm": 25, "700 to 1350 nm": 5.3}, "mean_interband_ε2_from_800_to_2500_nm": 31}, "structure": {"cell": {"a": 14.869, "b": 3.895, "c": 7.121, "beta": 114.17}, "sites": [["Ca", "4i", 0.1538, 0, 0.0711], ["Cu", "4i", 0.0338, 0, 0.3647], ["Cu", "4i", 0.3173, 0, 0.5581], ["Cu", "4i", 0.4087, 0, 0.3361], ["Si", "4i", 0.1855, 0, 0.6625], ["Si", "4i", 0.4809, 0, 0.8236]], "relaxed_in": "r²SCAN", "starting_structure": "a calculated one from the Alexandria database"}, "ground_state": {"method": "r²SCAN", "program": "dft", "energy_above_hull_meV_per_atom": 57, "magnetic_order": "none"}, "notes_on_the_results": {"notes": ["The free electrons' plasma energy is 4.77 eV (6.0 along b, 4.3 at 14° from a and 3.7 at 11° from c). The plasmon is given for light polarised in the direction in which the crystal conducts best. That polarisation's ε₁ first rises through zero at 2.98 eV, but with an ε₂ of 7.0 that is too damped to count as a plasmon. The lowest zero that is sharp, or has little loss, is the plasmon at 15.13 eV.", "Up to 8 eV, the mean ε₂ of the transitions between bands has a local peak of 10 at 3.6 eV. For light polarised in the direction in which the crystal conducts best, the ε₂ of the transitions between bands is already over 1 at 0.3 eV, the lowest energy that is looked at, so no onset is given. A clear window, in which it stays under 1 just above the plasmon, is looked for only where the plasmon lies under 5 eV.", "At 633 nm, by axis, ε is −10 + 11i at 17° from c, −7.5 + 7.7i along b and −3.6 + 13i at 42° from a. Depending on the polarisation, the reflectance runs from 53 to 68%, a contrast of 14 points by the unrounded values.", "The absorption of a small sphere of it in water has no strong, clear peak between 0.5 and 5 eV, but rises to 69 μm² per μm³ by 5 eV. The sphere's plasmon needs ε₁ near −3.5 and a small ε₂.", "From 3.51 eV to 4.41 eV, ε₁ is negative for one polarisation and positive for another, and that is the widest of several such stretches. But to count as hyperbolic it has to be larger in size than ε₂ in both, and no such range is 0.05 eV wide. Within that stretch it comes nearest at 3.72 eV, where ε is −1.3 + 11i at 9° from a and 1.1 + 9.1i along b."]}, "run_times": {"this_property": ["r²SCAN single point with independent-particle optics (12 atoms, 384 k-points, 144 bands, k·p interpolation between the k-points): 51 s on 16 vCPUs (AMD EPYC)."]}}